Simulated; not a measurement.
{"material": "amorphous SiO₂/largely crystalline HfO₂ with an oxide layer of P, at 3.6×10¹⁴ cations/cm²", "family": "thinner and thicker dipole layers between amorphous silica and largely crystalline hafnia", "design": {"dopant": "P", "codopant": null, "share": 50, "cations": 4}, "added_cations_1e14_per_cm2": {"P": 3.63}, "method": "Learned potentials made this structure. NEP89 quenched the two films, and PET-MAD relaxed them, and then, with every mass set to 25 u, melted the middle of the stack at 5000 K, held it at 3200 K for 4.5 ps, cooled it to 1400 K in 9 ps and then to 100 K, and relaxed it. r²SCAN at 500 eV (PAW, Γ point, dipole correction) then relaxed it for up to 12 steps, towards 0.12 eV/Å. Atoms tagged 0 stayed where the potentials put them, and those tagged 2 moved as one body. The undoped stacks' and crystalline oxides' values were calculated beforehand in the DFT code, with the same PAW files. A threshold shift is the vacuum step of a blank, which is the same stack with a layer of HfO₂, less this stack's. In trials with P alone, at eight cations a cell, no chain of bonds joined the silica to the hafnia in 3 of 16 cells. The shift of such a cell is that of two separate faces with the oxide between them, and not of a bonded gate stack. The blank's layer has as many cations as this one. What HSE06 adds to the blank is taken from a blank with eight. No cell was tested for whether bonds still join the silica to the hafnia.", "check_against_measurements": "At this dose the method failed its check. With La, Al and Y, mean shifts from the blank were 0.165 V off, where predicting no shift gives 0.166, though the three came out in the measured order. From the stack with no layer, which wasn't the check's zero, they were 0.05 V off. The measured values were interpolated or scaled from other doses, and the other elements and quantities are unchecked at this one. No measured shift was compared for P.", "limits": "There is no silicon channel, gate metal or fixed charge, and the layer was put at the interface by hand. The potentials have no explicit long-range electrostatics. PET-MAD's energies favour large dipoles more than r²SCAN's do, so it probably exaggerates differences between layers. The slab's free faces can set its gap. The melt's height is fixed by an assumed volume for each oxide, which the added thickness mostly repeats.", "note": "This is one small glass. Its step scatters from glass to glass by 0.6 to 1.2 V, depending on the layer, so only the mean of many is a prediction. A state's shares are as the DFT code divides it among the atoms, and another division would give other shares.", "zero_of_the_shifts": "The blank only adds HfO₂ to HfO₂, which should shift nothing, yet its vacuum step lies 0.21 ± 0.05 V from that of the stack with no layer, for an unknown cause. So the zero of these shifts is unsure by about that much, and those from the blank were mostly more negative than the measured ones.", "threshold_shift_of_all_cells_V": {"mean": -0.43, "standard_error": 0.091, "cells": 123, "mean_from_the_stack_with_no_layer": -0.207}, "r2SCAN": {"vacuum_step_hafnia_less_silica_eV": -0.503, "slab_gap_eV": 4.512, "highest_filled_state_shares": {"O": 0.95, "Si": 0.0, "Hf": 0.02, "P": 0.03}, "lowest_empty_state_shares": {"O": 0.53, "Si": 0.08, "Hf": 0.29, "P": 0.1}, "threshold_shift_V": -0.826, "largest_force_left_eV_per_angstrom": 0.332, "dopants": {"P": {"effective_coordination_number": 3.6, "oxygen_bond_angstrom": 1.525, "share_of_its_oxygens_on_Si": 0.27, "share_of_its_oxygens_on_Hf": 0.53}}, "Si_O_Si_bridges": 46, "oxygens_on_one_Si": 4, "O_O_bonds": 0}, "structure_from_the_learned_potentials": {"cell_angstrom": [10.5, 10.5, 28.0], "elements": "O Si O O Si O O O Si O O O Si Si O O Si O O Si Si Si O O O O O O O Si Si O O Si O Si Si O Si O O O O O O O Si O O Si O Si O Si O Si O O O Si O O O Si O O Si Si O O O O O O Hf O O Hf O Hf O Hf O O Hf O O O O O O Hf O O Hf Hf O O Hf O Hf O O O O O O Hf Hf Hf O Hf O Hf Hf O Hf O O O O Hf O O O Hf Hf O O Hf O O O Hf O O Hf O O O Hf O O O O P P O O P P O O O O O O O", "tags": "11101001111001111000000001101101110011010000100011111010011010010000101122212222121121212211212111112211211111222112112211221221122212111222122111111111111111", "positions_angstrom": [[0.823, 8.89, 11.608], [10.013, 9.76, 11.906], [5.961, 6.146, 8.939], [5.727, 4.44, 7.158], [2.962, 9.062, 13.388], [9.86, 3.636, 5.759], [4.069, 10.345, 7.497], [7.376, 7.813, 10.162], [0.793, 1.921, 11.625], [6.828, 3.848, 9.514], [6.166, 0.248, 15.527], [3.89, 1.062, 5.155], [5.192, 7.603, 5.943], [6.133, 1.087, 10.662], [0.866, 4.804, 9.759], [3.303, 5.668, 8.887], [1.713, 5.986, 9.045], [2.062, 2.992, 5.507], [9.553, 6.292, 5.917], [6.739, 4.906, 8.316], [4.602, 10.347, 5.952], [10.162, 10.208, 6.385], [0.714, 2.523, 7.695], [4.682, 3.587, 5.071], [3.867, 2.398, 7.413], [9.706, 9.251, 13.459], [2.309, 1.714, 12.084], [0.279, 1.008, 5.587], [8.941, 2.336, 8.996], [8.457, 8.645, 9.269], [3.622, 2.554, 5.794], [1.814, 7.219, 10.093], [4.929, 1.576, 11.633], [5.974, 8.392, 10.739], [6.201, 0.14, 6.12], [4.479, 6.776, 8.786], [1.414, 7.392, 11.649], [0.696, 1.577, 10.049], [4.22, 1.172, 8.439], [3.286, 0.879, 9.754], [7.399, 4.626, 5.183], [4.439, 8.884, 5.245], [8.222, 4.952, 7.63], [5.248, 6.187, 5.148], [5.709, 1.327, 9.098], [1.017, 6.368, 7.624], [5.783, 4.693, 5.566], [9.318, 7.638, 8.252], [0.368, 6.142, 11.938], [0.031, 4.723, 11.166], [3.438, 9.937, 12.116], [3.483, 0.894, 11.384], [10.253, 0.83, 12.218], [8.778, 4.847, 6.083], [6.212, 9.975, 10.923], [7.301, 9.563, 6.622], [8.658, 9.953, 5.843], [0.476, 3.441, 12.028], [2.616, 7.567, 12.772], [10.303, 7.266, 7.008], [7.474, 1.915, 11.055], [10.142, 0.188, 7.939], [4.367, 7.405, 7.313], [8.11, 3.121, 10.142], [7.586, 9.566, 8.225], [0.325, 8.695, 6.354], [10.347, 1.604, 8.706], [0.586, 2.57, 6.079], [8.974, 4.329, 10.836], [6.732, 8.081, 6.22], [9.167, 9.517, 10.504], [4.644, 7.988, 9.89], [8.698, 9.364, 20.915], [5.199, 6.642, 21.114], [1.7, 8.116, 22.5], [6.893, 7.941, 19.208], [3.441, 1.72, 22.924], [10.445, 0.279, 21.394], [5.192, 4.112, 20.918], [10.446, 5.528, 21.401], [5.648, 7.677, 12.207], [5.201, 8.115, 22.504], [8.572, 5.26, 17.305], [1.791, 7.298, 17.373], [6.947, 0.278, 21.401], [3.538, 0.027, 19.253], [6.944, 1.717, 22.929], [6.752, 0.011, 19.064], [10.449, 9.411, 22.867], [1.697, 6.641, 21.112], [8.453, 7.708, 17.23], [8.776, 3.851, 18.71], [1.695, 1.392, 21.108], [10.366, 0.192, 15.451], [8.693, 2.864, 22.505], [1.667, 8.957, 18.795], [7.041, 2.722, 18.947], [5.294, 5.075, 17.419], [7.061, 1.278, 17.435], [3.459, 7.942, 19.144], [1.693, 2.863, 22.501], [6.952, 9.411, 22.877], [1.644, 10.463, 17.443], [0.011, 2.656, 18.922], [3.448, 6.972, 22.924], [7.488, 7.924, 13.95], [2.127, 3.772, 14.602], [5.209, 3.672, 18.815], [10.328, 1.072, 17.453], [3.604, 6.432, 17.703], [10.445, 1.717, 22.925], [3.446, 5.528, 21.399], [8.698, 6.642, 21.113], [3.276, 1.229, 17.537], [1.63, 3.897, 18.84], [8.696, 1.394, 21.112], [10.232, 6.662, 17.169], [3.4, 5.254, 19.319], [3.451, 9.414, 22.875], [10.45, 6.969, 22.928], [10.365, 10.469, 19.243], [8.626, 9.053, 18.8], [5.204, 9.362, 20.919], [5.197, 1.39, 21.115], [6.988, 5.204, 19.348], [8.7, 8.115, 22.502], [6.946, 5.527, 21.402], [3.284, 2.709, 18.961], [0.041, 5.268, 19.095], [3.446, 0.278, 21.398], [6.936, 4.16, 22.879], [1.703, 9.363, 20.914], [8.629, 10.42, 17.351], [5.193, 2.866, 22.503], [5.239, 7.585, 17.32], [10.376, 7.962, 18.822], [5.147, 9.054, 18.826], [8.687, 4.114, 20.921], [6.95, 6.968, 22.929], [1.693, 4.112, 20.918], [6.913, 6.443, 17.772], [10.438, 4.16, 22.875], [3.442, 4.163, 22.876], [5.17, 2.08, 17.435], [8.726, 2.416, 17.118], [6.202, 7.333, 13.617], [0.131, 9.387, 14.746], [4.407, 9.923, 17.003], [1.488, 2.612, 16.843], [1.632, 4.0, 15.948], [4.692, 10.392, 15.518], [4.263, 9.228, 14.481], [2.604, 4.681, 17.017], [0.364, 4.849, 16.184], [1.635, 9.522, 14.209], [10.498, 8.106, 15.54], [5.368, 6.421, 14.388], [3.675, 1.016, 15.404]]}, "structure_after_r2SCAN": {"cell_angstrom": [10.5, 10.5, 28.0], "elements": "O Si O O Si O O O Si O O O Si Si O O Si O O Si Si Si O O O O O O O Si Si O O Si O Si Si O Si O O O O O O O Si O O Si O Si O Si O Si O O O Si O O O Si O O Si Si O O O O O O Hf O O Hf O Hf O Hf O O Hf O O O O O O Hf O O Hf Hf O O Hf O Hf O O O O O O Hf Hf Hf O Hf O Hf Hf O Hf O O O O Hf O O O Hf Hf O O Hf O O O Hf O O Hf O O O Hf O O O O P P O O P P O O O O O O O", "tags": "11101001111001111000000001101101110011010000100011111010011010010000101122212222121121212211212111112211211111222112112211221221122212111222122111111111111111", "positions_angstrom": [[0.695, 8.824, 11.469], [9.918, 9.736, 11.786], [5.968, 6.149, 8.934], [5.727, 4.44, 7.158], [2.647, 8.962, 13.258], [9.86, 3.636, 5.759], [4.069, 10.345, 7.497], [7.402, 7.778, 10.157], [0.748, 1.895, 11.634], [6.759, 3.789, 9.46], [5.755, 0.124, 15.24], [3.89, 1.062, 5.155], [5.192, 7.603, 5.943], [6.095, 1.018, 10.694], [0.856, 4.734, 9.71], [3.315, 5.645, 8.871], [1.715, 5.922, 9.013], [2.062, 2.992, 5.507], [9.553, 6.292, 5.917], [6.739, 4.906, 8.316], [4.602, 10.347, 5.952], [10.162, 10.208, 6.385], [0.714, 2.523, 7.695], [4.682, 3.587, 5.071], [3.867, 2.398, 7.413], [9.391, 9.075, 13.19], [2.287, 1.8, 12.037], [0.279, 1.008, 5.587], [8.917, 2.304, 8.974], [8.44, 8.636, 9.24], [3.622, 2.554, 5.794], [1.761, 7.164, 10.03], [4.874, 1.449, 11.668], [5.991, 8.336, 10.74], [6.201, 0.14, 6.12], [4.479, 6.776, 8.786], [1.255, 7.321, 11.542], [0.662, 1.525, 10.057], [4.22, 1.172, 8.439], [3.251, 0.9, 9.725], [7.399, 4.626, 5.183], [4.439, 8.884, 5.245], [8.222, 4.952, 7.63], [5.248, 6.187, 5.148], [5.694, 1.279, 9.124], [1.017, 6.368, 7.624], [5.783, 4.693, 5.566], [9.318, 7.638, 8.252], [0.187, 6.107, 11.815], [-0.072, 4.674, 11.066], [3.152, 9.91, 12.042], [3.392, 0.872, 11.362], [10.272, 0.748, 12.234], [8.778, 4.847, 6.083], [6.218, 9.914, 10.949], [7.301, 9.563, 6.622], [8.658, 9.953, 5.843], [0.306, 3.395, 11.946], [2.436, 7.452, 12.661], [10.303, 7.266, 7.008], [7.424, 1.887, 11.048], [10.142, 0.188, 7.939], [4.367, 7.405, 7.313], [8.039, 3.07, 10.096], [7.586, 9.566, 8.225], [0.325, 8.695, 6.354], [10.347, 1.604, 8.706], [0.586, 2.57, 6.079], [8.874, 4.332, 10.717], [6.732, 8.081, 6.22], [9.098, 9.612, 10.387], [4.651, 7.989, 9.875], [8.118, 9.012, 20.6], [4.618, 6.289, 20.799], [1.119, 7.763, 22.185], [6.328, 7.597, 18.881], [2.86, 1.368, 22.608], [9.865, -0.073, 21.078], [4.611, 3.76, 20.602], [9.865, 5.176, 21.086], [5.665, 7.554, 12.152], [4.62, 7.763, 22.189], [7.995, 4.924, 16.988], [1.226, 6.967, 17.08], [6.366, -0.075, 21.086], [2.966, -0.319, 18.938], [6.364, 1.365, 22.614], [6.211, -0.328, 18.779], [9.868, 9.058, 22.552], [1.116, 6.289, 20.797], [7.923, 7.376, 16.94], [8.199, 3.528, 18.403], [1.115, 1.039, 20.793], [9.899, -0.017, 15.188], [8.112, 2.512, 22.19], [1.113, 8.628, 18.496], [6.479, 2.404, 18.669], [4.724, 4.758, 17.096], [6.515, 0.973, 17.171], [2.904, 7.608, 18.828], [1.112, 2.511, 22.186], [6.371, 9.059, 22.562], [1.112, 10.141, 17.146], [-0.551, 2.34, 18.63], [2.868, 6.619, 22.608], [7.097, 7.83, 14.236], [1.573, 3.448, 14.306], [4.64, 3.373, 18.508], [9.776, 0.764, 17.178], [3.039, 6.113, 17.389], [9.865, 1.364, 22.61], [2.866, 5.176, 21.084], [8.117, 6.29, 20.798], [2.736, 0.917, 17.265], [1.064, 3.579, 18.527], [8.115, 1.042, 20.796], [9.681, 6.323, 16.917], [2.838, 4.915, 18.999], [2.87, 9.061, 22.56], [9.869, 6.617, 22.613], [9.813, 10.128, 18.933], [8.064, 8.725, 18.489], [4.623, 9.01, 20.604], [4.616, 1.038, 20.8], [6.398, 4.876, 19.016], [8.119, 7.763, 22.186], [6.365, 5.174, 21.087], [2.697, 2.376, 18.665], [-0.53, 4.954, 18.763], [2.865, -0.075, 21.083], [6.356, 3.807, 22.563], [1.122, 9.01, 20.599], [8.083, 10.109, 17.05], [4.612, 2.513, 22.188], [4.663, 7.278, 16.987], [9.82, 7.634, 18.542], [4.599, 8.71, 18.531], [8.107, 3.762, 20.605], [6.37, 6.615, 22.614], [1.113, 3.76, 20.603], [6.345, 6.121, 17.434], [9.858, 3.807, 22.559], [2.861, 3.81, 22.56], [4.615, 1.806, 17.165], [8.166, 2.105, 16.833], [5.977, 7.141, 13.612], [-0.264, 9.168, 14.541], [4.044, 9.717, 16.744], [0.928, 2.298, 16.541], [1.076, 3.679, 15.651], [4.307, 10.207, 15.279], [3.96, 8.996, 14.299], [2.059, 4.355, 16.697], [-0.19, 4.527, 15.878], [1.278, 9.304, 14.084], [10.032, 7.894, 15.302], [5.132, 6.064, 14.113], [3.215, 0.743, 15.113]]}, "run_times": ["melt and quench of 2 cells with the learned potential PET-MAD, 64 runs (158 atoms): 2,179 to 6,415 s each on 4 vCPUs (AMD EPYC, Intel Xeon).", "r²SCAN relaxation, 128 runs (158 atoms): 103 to 735 s each on 16 vCPUs (AMD EPYC, Intel Xeon).", "HSE06 single point, 4 runs (158 atoms): 361 to 470 s each on 16 vCPUs (AMD EPYC)."]}